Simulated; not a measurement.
{"formula": "Na3Y2UTe6", "space_group": "C2/m", "property": "relaxed structure and formation energy", "method": {"name": "r²SCAN+rVV10", "program": "dft", "known_error": "On compounds of Pa to Cm in our tests, with or without rVV10, it missed over 50 measured formation enthalpies by 0.07 to 0.08 eV per atom and 147 volumes by 2.2% on average. Its competing phases and elements may have used any of our builds. Put on one zero, their energies agreed within 0.13 meV per atom in nine of ten, but about one magnetic run in fifty ended in another state."}, "notes": ["A learned potential took the relaxation's first steps, and DFT finished it. No distortion of lower symmetry was looked for, except any that an order of spins or orbitals brings, so the crystal may be unstable against one.", "The values with spin–orbit coupling rest on a further run, with no atom moved and the spins started along c. All the others leave it out. With Pa to Cm we haven't tested the coupling's effect on the formation energy against measurement, and it can differ much between functionals and between programs.", "The hull is built from a list of measured and predicted phases of these elements, in the same method. Most of those were relaxed by a learned potential and then loosely by DFT, which in a few left the potential's cell as it was.", "In our tests the cohesive energies of 22 transition metals missed by 0.4 eV per atom on average, and a compound carries its elements' errors in proportion.", "In our tests the cohesive energies of Th to Cm missed by up to 1 eV per atom.", "A label such as Na1 counts that element's sites, in the structure's order.", "The formation energy is relative to bcc Na, hcp Y (ferromagnetic in r²SCAN+rVV10, unlike the real metal; the moments lower that metal by about 40 meV per Y atom), α-U and trigonal Te.", "Our list of phases has no other structure of this formula, so none was compared.", "A partly filled 5f shell has several states in r²SCAN, and a calculation can end in one that is up to 0.1 eV per atom above the lowest, with another gap and another ranking of the magnetic orders.", "The moments on uranium are the spins alone, without the orbital moment, which opposes the spin and is usually as large or larger. The real moments on uranium, and their order, may be quite different, or they may vanish.", "Uranium has no stable isotope, so this crystal is radioactive.", "Its gap is called direct or indirect in the zone of the magnetic cell, which is twice as large as the crystal's primitive cell and folds its bands.", "With spin–orbit coupling a gap in r²SCAN+rVV10 is usually too narrow, so it needn't be nearer the real one than the gap without.", "r²SCAN+rVV10 can choose the wrong magnetic order, or give one to a crystal that really has none."], "caution": "Some of these results are doubtful; see the notes after them.", "structure": {"cell": {"a": 7.693, "b": 13.327, "c": 7.862, "beta": 109.05}, "sites": [["Na", "2a", 0, 0, 0], ["Na", "4g", 0, 0.3353, 0], ["Y", "4h", 0, 0.167, 0.5], ["U", "2d", 0, 0.5, 0.5], ["Te", "4i", 0.2387, 0, 0.7381], ["Te", "8j", 0.2498, 0.3298, 0.7383]], "relaxed_in": "r²SCAN+rVV10", "before_relaxation": {"source": "a calculated one from the Alexandria database", "space_group": "C2/m", "cell": {"a": 7.707, "b": 13.341, "c": 7.987, "beta": 108.7}, "sites": [["Na", "2a", 0, 0, 0], ["Na", "4g", 0, 0.3338, 0], ["Y", "4h", 0, 0.1664, 0.5], ["U", "2d", 0, 0.5, 0.5], ["Te", "4i", 0.2411, 0, 0.7343], ["Te", "8j", 0.2467, 0.3315, 0.7343]]}}, "values": {"formation_energy_eV_per_atom": -1.435, "energy_above_hull_meV_per_atom": 2, "cohesive_energy_eV_per_atom": 4.19, "band_gap_eV": 0.44, "gap_is_direct": false, "least_direct_gap_eV": 0.47, "density_g_per_cm3": 5.45, "volume_Å3_per_atom": 31.75, "magnetic_order": "antiferromagnetic", "kind_of_order_is_decided_in_this_method": true, "net_moment_μB_per_formula_unit": 0.0, "formation_energy_with_spin_orbit_eV_per_atom": -1.417, "band_gap_with_spin_orbit_eV": 0.33, "dimensions_of_bonding": 3, "is_polar": false, "nearest_neighbours_Å": {"Y–Te": 3.09, "U–Te": 3.16, "Na–Te": 3.18}, "neighbours": {"Na1": "6 Te (2 at 3.18 and 4 at 3.24 Å) [NaTe₆ octahedron, angles 86 to 94°]", "Na2": "6 Te (2 at 3.19, 2 at 3.22 and 2 at 3.24 Å) [NaTe₆ octahedron, angles 86 to 94°]", "Y": "6 Te (4 at 3.09 and 2 at 3.10 Å) [YTe₆ octahedron]", "U": "6 Te at 3.16 Å [UTe₆ octahedron]", "Te1": "2 Y at 3.10 Å, 1 U at 3.16 Å and 3 Na (1 at 3.18 and 2 at 3.22 Å)", "Te2": "2 Y at 3.09 Å, 1 U at 3.16 Å and 3 Na (1 at 3.19 and 2 at 3.24 Å)"}, "lowest_mixture_of_other_formulas": [{"formula": "NaYTe2", "space_group": "R-3m", "share_of_atoms": 0.667, "formation_energy_eV_per_atom": -1.577, "structure_is_by_analogy": true}, {"formula": "NaUTe2", "space_group": "R-3m", "share_of_atoms": 0.333, "formation_energy_eV_per_atom": -1.156, "structure_is_from": "Alexandria"}], "energy_above_that_mixture_meV_per_atom": 2}, "notes_on_the_results": {"notes": ["Through its 6 Te, each Na shares edges with 6 Na, 4 Y and 2 U, and corners with 4 Y and 2 U. Through its 6 Te, Y shares edges with 6 Na, 3 Y and 3 U, and corners with 6 Na. Through its 6 Te, U shares edges with 6 Na and 6 Y, and corners with 6 Na.", "Spin–orbit coupling changes the gap by at most a third, and on average narrows the direct gaps by under a third of the least one, so the bands are taken not to be inverted by it. Its band edges weren't searched for again with spin–orbit coupling, so its gap with that may be too wide.", "In r²SCAN+rVV10, a gap as narrow as this crystal's is often half the real one, or less."]}, "run_times": {"relaxation_and_ground_state": ["The learned potential PET-OMat, first guess at the structure, which DFT may not use (12 atoms): 10 s on 4 vCPUs (Intel Xeon).", "r²SCAN+rVV10 single point (12 atoms, 3×3×3 k-mesh, spin-polarised): 2.0 min on 4 vCPUs (Intel Xeon).", "r²SCAN+rVV10 single point, 7 runs (spin-polarised): from 25 s (12 atoms, 60 k-points, light settings) to 89 s (12 atoms, 128 k-points) on 16 vCPUs (Intel Xeon), summing to 6.3 min.", "r²SCAN+rVV10 relaxation (12 atoms, 60 k-points, spin-polarised, 6 steps): 3.4 min on 16 vCPUs (Intel Xeon).", "r²SCAN+rVV10 single point (12 atoms, 60 k-points, light settings): 21 s on 4 vCPUs (Intel Xeon).", "r²SCAN+rVV10 single point, 3 runs (24 atoms, spin-polarised): from 48 s (32 k-points, light settings) to 97 s (64 k-points) on 16 vCPUs (Intel Xeon), summing to 3.9 min.", "r²SCAN+rVV10 single point with band energies, 3 runs (24 atoms, spin-polarised): from 31 s (18 k-points, bands at 11 k-points) to 2.9 min (64 k-points, bands at 77 k-points) on 16 vCPUs, summing to 5.6 min.", "r²SCAN+rVV10+SOC single point with band energies (24 atoms, 18 k-points, bands at 11 k-points): 2.9 min on 16 vCPUs (Intel Xeon).", "Together these used 6.0 vCPU-hours."]}}